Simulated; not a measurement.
{"formula": "FeNi3", "space_group": "R-3m", "property": "magnetic ground state among collinear orders", "method": {"name": "r²SCAN", "program": "dft", "known_error": "On metals of V to Ni other than oxides and halides in our tests, it told rightly whether a magnet has a net moment or is an antiferromagnet in 82 of 96, made strong magnets' net moments 14% too large on average, and gave moments to 13 of 22 that have no magnetic order. Its competing phases and elements may have used any of our builds. Put on one zero, their energies agreed within 0.13 meV per atom in nine of ten, but about one magnetic run in fifty ended in another state."}, "notes": ["The moments are spins alone, and a site's is that within a sphere whose radius is about 0.4 of its atom's shortest bond.", "A label such as Ni1 counts that element's sites, in the structure's order.", "Moments that are too large can reverse the polarisation's sign, as they do in iron.", "r²SCAN puts the magnetic metals Cr, Fe and Co too low in energy beside many of their compounds, so one that has been made can seem unstable, most of all where that element is among its competing phases.", "In our tests r²SCAN made most magnetic metals' net moments too large, a few by over half. A weak moment can be several times too large, and even a large one may not be real."], "caution": "Some of these results are doubtful; see the notes after them.", "structure": {"cell": {"a": 2.481, "c": 24.416}, "sites": [["Fe", "3a", 0, 0, 0], ["Ni", "3b", 0, 0, 0.5], ["Ni", "6c", 0, 0, 0.2495]], "relaxed_in": "r²SCAN", "starting_structure": "a calculated one from the Materials Project"}, "values": {"magnetic_order": "ferromagnetic", "kind_of_order_is_decided_in_this_method": true, "net_moment_μB_per_formula_unit": 4.92, "magnetisation_T": 1.32, "site_moments_μB": {"Fe": 2.88, "Ni1": 0.77, "Ni2": 0.78}, "spin_polarisation_at_fermi_level_percent": -67, "list_of_orders": [{"order": "parallel spins", "energy_meV_per_magnetic_atom": 0}, {"order": "spins opposed in none of the Fe–Fe pairs at 2.48 Å, none at 4.30 Å and half at 8.27 Å", "energy_meV_per_magnetic_atom": 10.3}, {"order": "spins opposed in none of the Fe–Fe pairs at 2.48 Å, none at 4.30 Å and all at 8.27 Å", "energy_meV_per_magnetic_atom": 20}, {"order": "spins opposed in 1/3 of the Fe–Fe pairs at 2.48 Å, 2/3 at 4.30 Å and 1/6 at 8.27 Å", "energy_meV_per_magnetic_atom": 79}]}, "measured": ["Measured on FeNi3 (Pm-3m): ordered moment 3 μB (for Fe, ordered alloy, approximate value, neutron scattering).", "Measured on Ni3Fe (phase not stated): ordered moment 2.97 μB (for Fe, ordered alloy, order about 0.9 assumed, neutron diffraction).", "Measured on FeNi3 (phase not stated): saturation magnetisation 1.22 T.", "Measured on FeNi3 (Cu3Au (L1_2) type, ordered, Pm-3m): saturation magnetisation 1.265 T (298 K).", "Measured on Ni3Fe (Pm-3m): saturation magnetisation 1.265 T (300 K).", "Measured on Fe0.25Ni0.75 (Pm-3m): saturation moment per atom 1.22 μB (single crystal, 300 K, atomically ordered, volume magnetization).", "Measured on Ni3Fe (Cu3Au type, Pm-3m): saturation moment per atom 1.2 μB (0 K, ordered state)."], "ground_state": {"method": "r²SCAN", "program": "dft", "energy_above_hull_meV_per_atom": 122}, "notes_on_the_results": {"notes": ["By their coarse meshes of k-points, the list's energies can be several meV off.", "The polarisation is averaged over about 0.1 eV, and is negative since it favours the minority spin.", "The crystal lies 122 meV per atom above another structure of this formula, a measured one (COD 9013941) in space group Pm-3m.", "This is the lowest state found from nine collinear starts. The list's distances and energies, per Fe or Ni atom, are from rougher runs with fewer k-points, on the structure relaxed from parallel spins. With the two compared states relaxed and with the full k-points, the best other state of short period (spins opposed in none of the pairs at 2.48 Å, none at 4.30 Å and all at 8.27 Å) lies 20 meV per Fe or Ni atom higher. An order that turns over less often, as with two layers up and two down, or unevenly, as with one spin in four, lies closer to parallel spins, at +9.5 meV per Fe or Ni atom with the full k-points, but isn't counted as the best other state. The list leaves out further states, from +108 up."]}}